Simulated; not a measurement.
{"formula": "YCo2BP", "space_group": "I4mm", "property": "electric field gradients and quadrupole couplings", "method": {"name": "r²SCAN", "program": "dft", "known_error": "In our tests on 74 crystals, 83 quadrupole couplings of various elements lay typically 10% from the measured ones, and within 25% four times in five, though small ones can be far off."}, "notes": ["The gradients are for atoms at rest. Vzz is the tensor's principal value of largest size. A coupling is the size of eQVzz/h, for the isotope's tabulated quadrupole moment Q (Stone, IAEA, INDC(NDS)-0833, 2021).", "The remaining notes are on the crystal's structure and ground state.", "r²SCAN puts the magnetic metals Cr, Fe and Co too low in energy beside many of their compounds, so one that has been made can seem unstable, most of all where that element is among its competing phases."], "caution": "Some of these results are doubtful; see the notes after them.", "structure": {"cell": {"a": 3.617, "c": 9.741}, "sites": [["Y", "2a", 0, 0, 0], ["Co", "4b", 0, 0.5, 0.2365], ["B", "2a", 0, 0, 0.6431], ["P", "2a", 0, 0, 0.3633]], "relaxed_in": "r²SCAN", "starting_structure": "a calculated one from the Open Quantum Materials Database"}, "values": {"sites": {"Y": {"Vzz_1e21_V_per_m2": -2.08, "asymmetry": 0.0}, "Co": {"Vzz_1e21_V_per_m2": 3.28, "asymmetry": 0.61, "isotope": "59Co", "quadrupole_coupling_size_MHz": 33.3, "highest_NQR_line_MHz": 6.87}, "B": {"Vzz_1e21_V_per_m2": 1.43, "asymmetry": 0.0, "Vzz_axis": "along c", "isotope": "11B", "quadrupole_coupling_size_MHz": 1.4, "highest_NQR_line_MHz": 0.701}, "P": {"Vzz_1e21_V_per_m2": 2.04, "asymmetry": 0.0}}}, "ground_state": {"method": "r²SCAN", "program": "dft", "energy_above_hull_meV_per_atom": 100, "magnetic_order": "none"}, "notes_on_the_results": {"notes": ["By Löwdin's projections, B's p orbital along the axis of Vzz holds 0.76 electrons, and the two across it 0.95 each on average. These counts move charge from anions to cations, so they compare only between sites with like neighbours, and to about 0.03 electron. In our tests an imbalance of under 0.2 electron followed the gradient poorly.", "At Y, Co and P, a coarser mesh of k-points may change the gradient by up to a quarter, or by 0.04 × 10²¹ V/m² where it is small."]}, "run_times": {"this_property": ["r²SCAN single point with electric field gradients, 2 runs (5 atoms): 17 s (3,087 k-points) and 30 s (6,561 k-points) on 4 vCPUs (AMD EPYC).", "r²SCAN single point (5 atoms, 1,600 k-points): 12 s on 4 vCPUs (AMD EPYC).", "Together these used 3.9 vCPU-minutes."]}}